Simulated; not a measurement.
{"formula": "La2OS2", "space_group": "P2_1/c", "property": "relaxed structure and formation energy", "method": {"name": "r²SCAN", "program": "dft", "known_error": "On compounds other than oxides and halides in our tests, it missed measured formation enthalpies by 0.06 eV per atom and volumes by 1.6% on average. Its competing phases and elements may have used any of our builds. Put on one zero, their energies agreed within 0.13 meV per atom in nine of ten, but about one magnetic run in fifty ended in another state."}, "notes": ["A learned potential took the relaxation's first steps, and DFT finished it. No distortion of lower symmetry was looked for, except any that an order of spins or orbitals brings, so the crystal may be unstable against one.", "The hull is built from a list of measured and predicted phases of these elements, in the same method. Most of those were relaxed by a learned potential and then loosely by DFT, which in a few left the potential's cell as it was.", "A label such as La1 counts that element's sites, in the structure's order.", "The formation energy is relative to double hcp La, O₂ molecules and orthorhombic S₈.", "The relaxed crystal is itself among the listed phases, one from the Materials Project.", "The gap in r²SCAN is typically 20 to 30% too narrow, by our tests."], "caution": "Some of these results are doubtful; see the notes after them.", "values": {"formation_energy_eV_per_atom": -2.997, "energy_above_hull_meV_per_atom": 0, "cohesive_energy_eV_per_atom": 6.32, "band_gap_eV": 2.74, "gap_is_direct": false, "least_direct_gap_eV": 2.82, "density_g_per_cm3": 5.22, "volume_Å3_per_atom": 22.79, "magnetic_order": "none", "dimensions_of_bonding": 3, "is_polar": false, "nearest_neighbours_Å": {"La–O": 2.38, "La–S": 2.92}, "neighbours": {"La1": "3 O (1 at 2.40, 1 at 2.41 and 1 at 2.45 Å) and 4 S at 2.95 to 3.19 Å [1 more S at 3.95 Å]", "La2": "1 O at 2.38 Å and 6 S at 2.92 to 3.02 Å", "O": "4 La at 2.38 to 2.45 Å", "S1": "5 La at 2.93 to 3.19 Å", "S2": "5 La at 2.92 to 3.10 Å"}, "shortest_distances_of_other_pairs_Å": {"La–La": 3.79}, "lowest_mixture_of_other_formulas": [{"formula": "La10OS14", "space_group": "I4_1/acd", "share_of_atoms": 0.556, "formation_energy_eV_per_atom": -2.622, "structure_is_from": "the Materials Project"}, {"formula": "La2O2S", "space_group": "P-3m1", "share_of_atoms": 0.444, "formation_energy_eV_per_atom": -3.46, "structure_is_from": "the Materials Project"}], "energy_above_that_mixture_meV_per_atom": -2}, "structure": {"cell": {"a": 8.712, "b": 7.338, "c": 7.202, "beta": 98.09}, "sites": [["La", "4e", 0.083, 0.1306, 0.3098], ["La", "4e", 0.3606, 0.5558, 0.2474], ["O", "4e", 0.117, 0.0876, 0.65], ["S", "4e", 0.1717, 0.6522, 0.554], ["S", "4e", 0.421, 0.2269, 0.4731]], "relaxed_in": "r²SCAN", "before_relaxation": {"source": "a calculated one from the Materials Project", "space_group": "P2_1/c", "cell": {"a": 8.705, "b": 7.332, "c": 7.194, "beta": 98.05}, "sites": [["La", "4e", 0.0832, 0.1301, 0.3097], ["La", "4e", 0.3603, 0.5557, 0.2473], ["O", "4e", 0.1169, 0.0881, 0.6501], ["S", "4e", 0.1713, 0.6528, 0.5533], ["S", "4e", 0.4212, 0.2272, 0.4731]]}}, "notes_on_the_results": {"notes": ["Through its 3 O and 4 S, La1 shares a face with 1 La, edges with 8 La, and corners with 6 La. Through its 1 O and 6 S, La2 shares a face with 1 La, edges with 8 La, and corners with 8 La.", "Learned potentials relaxed some other structures of this formula and put them higher, and DFT didn't calculate them, so one may still be lower. The nearest is in space group Pnma, and is estimated to lie about 10 meV per atom higher.", "No moments survive from a start with parallel spins.", "The band gap is indirect, from Γ to a point near k = (0.49, 0.39, −0.01). The least direct gap lies at a point near k = (0.49, 0.3, −0.01). Here k is in the reciprocal axes of the conventional cell."]}, "run_times": {"relaxation_and_ground_state": ["r²SCAN single point (20 atoms, 24 k-points, spin-polarised): 31 s on 4 vCPUs (AMD EPYC).", "r²SCAN single point (20 atoms, 80 k-points): 11 s on 16 vCPUs (AMD EPYC).", "r²SCAN relaxation (20 atoms, 24 k-points, 6 steps): 12 s on 16 vCPUs (AMD EPYC).", "r²SCAN single point with band energies, 3 runs (20 atoms, 24 k-points): from 12 s (bands at 43 k-points) to 17 s (bands at 74 k-points) on 16 vCPUs (AMD EPYC), summing to 41 s.", "Together these used 19 vCPU-minutes."]}}